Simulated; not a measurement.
{"material": "amorphous La₄₈Ba₂₄Al₁₇Ti₁₁ oxide", "family": "optical oxide films and glasses", "design": {"base": "La", "second": "Ba", "second_percent": 24, "third": "Al", "third_percent": 17, "fourth": "Ti", "fourth_percent": 11}, "nominal_atomic_percent": {"Al": 6.98, "Ba": 9.86, "La": 19.71, "O": 58.93, "Ti": 4.52}, "method": "The learned potential PET-MAD-S 1.6 cooled 6 melts of about 99 atoms (starting temperature 4000 to 4100 K) at 88 to 90 K/ps, with its pressure corrected to DFT's, to 45% of their starting temperature, and then to 300 K in a few ps. r²SCAN+rVV10 then relaxed each glass's atoms and volume at 0 K. Springs kept the hot anions from pairing. So fast a quench leaves more disorder than a real glass has, and the composition may really crystallise or unmix. VASP then calculated the cells in r²SCAN+rVV10 at one k-point, without spin. A cell counts as relaxed if no force is over 0.15 eV/Å. A learned potential proposes how the ions follow a strain or a field, and directions in which it slides are pinned. That can leave one cell's modulus a fifth too high. The moduli are Voigt's averages, an upper bound. Neighbours are counted within 1.32 times the cation's usual distance to its three nearest anions, and their means are over the cations. The mean bond length averages each kind of bond's median. The formation energy is from the elements' crystals and molecules, whose runs had their own cutoff and k-meshes, with no correction. The electrons' responses are plain r²SCAN's. The spectrum is of independent electrons on a finer mesh, with the empty bands raised by HSE06's shift. Tauc's line is fitted where α is 30,000 to 200,000 per cm, and no gap is given where it ends well below the cells' lowest transitions. The index is at 633 nm, from ε∞ in a finite field, with that spectrum's dispersion.", "check_against_measurements": {"summary": "Against measurements on dense films and bulk glasses of oxides and oxynitrides, this method's mean error, and its root-mean-square error in a change, were: density 1% low and 5% (45 cases); Young's modulus 18% low and 21% (29 cases); index 1% high and 3% (34 cases); dielectric constant κ 3% low and 37% (76 cases); Tauc gap 13% low and 23% (31 cases, and 1 with no value). Over amorphous materials of all sorts, they were 1% high and 2% for 50 bond lengths, and 1% high and 13% for 53 coordination numbers. No formation energy or thermal conductivity was compared.", "properties": {"density": {"bar": "met", "least_change_taken_as_resolved": "12%"}, "Young's modulus": {"bar": "missed, with an error in a change of 21% (23% among films), against a bar of 11% and 64% for predicting no change", "least_change_taken_as_resolved": "26%"}, "refractive index": {"bar": "missed, with an error in a change of 4.1% among films, against a bar of 3.5% and 19% for predicting no change", "least_change_taken_as_resolved": "7%"}, "dielectric constant κ": {"bar": "missed, with an error in a change of 37% (45% among films), against a bar of 15% and 90% for predicting no change", "least_change_taken_as_resolved": "57%"}, "Tauc gap": {"bar": "missed, with an error in a change of 23%, against a bar of 9% and 39% for predicting no change", "least_change_taken_as_resolved": "26%"}, "mean bond length": {"bar": "missed, with an error in a change of 2.7% among films, against a bar of 2% and 22% for predicting no change", "least_change_taken_as_resolved": "4%"}, "mean coordination number": {"bar": "missed, with an error in a change of 13% (15% among films), against a bar of 10% and 69% for predicting no change", "least_change_taken_as_resolved": "17%"}}}, "known_limit": "In the comparison with measurements, five of nine films with much La or Zr had a calculated κ of 1.6 to 1.8 times the measured one, though two of LaLuO₃ had a third too little. So a rise in κ that comes from adding either may not be real.", "density_g_per_cm3": {"mean": 5.352, "standard_error": 0.029, "cells": 6}, "youngs_modulus_gpa": {"mean": 60.388, "standard_error": 3.834, "cells": 6}, "refractive_index": {"mean": 1.964, "standard_error": 0.009, "cells": 4}, "static_dielectric_constant": {"mean": 19.383, "standard_error": 0.466, "cells": 4}, "tauc_gap_ev": {"mean": 4.851, "standard_error": 0.089, "cells": 4}, "mean_coordination": {"mean": 5.877, "standard_error": 0.058, "cells": 6}, "mean_bond_length_angstrom": {"mean": 2.41, "standard_error": 0.009, "cells": 6}, "formation_energy_ev_per_atom": {"mean": -3.449, "standard_error": 0.007, "cells": 6}, "reuss_lower_bound_on_youngs_modulus_gpa": 53.366, "neighbours": {"Al": {"O": {"number": 4.0, "median_distance_angstrom": 1.767}}, "Ba": {"O": {"number": 7.017, "median_distance_angstrom": 2.752}}, "La": {"O": {"number": 6.256, "median_distance_angstrom": 2.454}}, "O": {"Al": {"number": 0.469, "median_distance_angstrom": 1.767}, "Ba": {"number": 1.183, "median_distance_angstrom": 2.752}, "La": {"number": 2.091, "median_distance_angstrom": 2.454}, "Ti": {"number": 0.354, "median_distance_angstrom": 1.867}}, "Ti": {"O": {"number": 4.593, "median_distance_angstrom": 1.867}}}, "spectrum": {"note": "Near and below the gap it includes the defect states that so fast a quench leaves.", "photon_energy_ev": [3.9, 4.4, 4.9, 5.4, 5.9, 6.4, 6.9, 7.4, 7.9], "epsilon_2": [0.0, 0.0, 0.037, 0.329, 1.098, 2.003, 3.14, 4.04, 4.208]}, "notes_on_the_results": {"remarks": ["HSE06's highest filled and lowest empty levels at Γ, which may be a defect's, lie 4.81, 4.70, 4.49, 4.73 eV apart in the cells. It puts the six levels on each side of the gap 1.14 eV further apart, on average, than r²SCAN does.", "Tauc's line is fitted to the cells' mean r²SCAN spectrum of independent electrons, raised by that much, where α is 30,000 to 200,000 cm⁻¹. α first reaches 10,000 cm⁻¹ at 5.10 eV and 100,000 cm⁻¹ at 5.75 eV.", "The cells' own indices are 1.946, 1.987, 1.971, 1.954, and those cells' mean density is 5.372 g/cm³."]}, "run_times": ["melt and quench on the learned potential PET-MAD-S 1.6 (with VASP's single points, to correct its pressure), 6 runs (97 to 102 atoms): 4,691 to 7,178 s each on 4 vCPUs (AMD EPYC, Intel Xeon).", "r²SCAN+rVV10 relaxation in VASP, 6 runs (97 to 102 atoms): 691 to 4,965 s each on 16 vCPUs (AMD EPYC, Intel Xeon).", "r²SCAN response to a field in VASP, 4 runs (97 to 102 atoms): 3,032 to 5,124 s each on 16 vCPUs (AMD EPYC).", "r²SCAN+rVV10 force constants in VASP, 4 runs (97 to 102 atoms): 1,294 to 2,365 s each on 16 vCPUs (AMD EPYC, Intel Xeon).", "r²SCAN+rVV10 elastic constants in VASP, 6 runs (97 to 102 atoms): 1,716 to 3,848 s each on 16 vCPUs (AMD EPYC, Intel Xeon).", "HSE06 levels in VASP, 4 runs (97 to 102 atoms): 331 to 604 s each on 16 vCPUs (AMD EPYC, Intel Xeon).", "r²SCAN optical spectrum in VASP, 4 runs (97 to 102 atoms): 1,351 to 1,920 s each on 16 vCPUs (AMD EPYC, Intel Xeon)."]}